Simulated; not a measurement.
{"formula": "CrF3", "space_group": "R-3c", "property": "altermagnetism and spin splitting", "method": {"name": "r²SCAN+U (U = 1 eV on Cr)", "program": "dft", "known_error": "Its classing of a given order agreed with a second analysis for all 137 antiferromagnets in our tests, and r²SCAN overstated the largest splitting by 40% in the one metal that we set against photoemission (Yang et al., arXiv:2405.12575)."}, "notes": ["In the calculated order, spins are opposed in all of the Cr–Cr pairs at 3.60 Å and in none at 4.92 Å. The real crystal's pattern can be another.", "A mean splitting is over a k-mesh with points where symmetry allows no splitting, which in our tests made it typically 5% too low, and can hide most of a small one.", "The search can miss an order that alternates from cell to cell, which would be no altermagnet. In our tests on 166 altermagnets that such a search had put below all other sorts of order, a missed one cut that lead by over 25% in a quarter of them, and lay below the altermagnet in two.", "The remaining notes are on the crystal's structure and ground state.", "In our tests on five chlorides and bromides, the gap in r²SCAN with a U was up to 1.5 eV too narrow. We have tested no fluoride, whose gap may be several eV too narrow.", "r²SCAN+U can choose the wrong magnetic order, or give one to a crystal that really has none."], "caution": "The crystal's structure or ground state is in some doubt; see the notes after the results.", "values": {"is_altermagnet": true, "largest_spin_moment_within_a_sphere_μB": 2.4, "wave_type": "g", "mean_splitting_in_the_top_1_eV_of_filled_states_eV": 0.015, "mean_splitting_in_the_bottom_1_eV_of_empty_states_eV": 0.006, "largest_splitting_in_those_filled_states_eV": 0.077, "is_clearly_below_other_sorts_of_order": true, "best_other_order_less_best_altermagnet_meV_per_magnetic_atom": 2.7}, "measured": ["Measured: ordered moment 3 μB (for Cr, 4.2 K).", "Measured: ordered moment 3 μB (rhombohedral VF3 type, for Cr, neutron diffraction)."], "structure": {"cell": {"a": 4.918, "c": 13.295}, "sites": [["Cr", "6b", 0, 0, 0], ["F", "18e", 0.3688, 0, 0.25]], "relaxed_in": "r²SCAN+U (U = 1 eV on Cr)", "starting_structure": "a measured one from the Crystallography Open Database"}, "ground_state": {"method": "r²SCAN+U", "program": "dft", "energy_above_hull_meV_per_atom": 0, "magnetic_order": "antiferromagnetic"}, "notes_on_the_results": {"notes": ["It is an altermagnet, of g-wave type. No translation or inversion takes one spin's atoms to the other's, but a twofold rotation does. So the two spins' bands are split, with a sign that changes across four surfaces through Γ. Of the orders that were searched, the best that isn't an altermagnet lies 2.7 meV per Cr higher. That compares the best order of each sort on the structure and k-points of the search's rougher runs, and so leaves out what each gains by relaxing.", "The splittings leave out spin–orbit coupling, and are between each band and the same band of the other spin at its k-point. The largest splitting found in the top 1 eV of the filled states is 0.077 eV, between −0.17 and −0.09 eV from the valence top, at a point near k = (0.22, 0.22, 1). Bands are paired in order of energy, which understates a splitting where they cross. Here k is in the reciprocal axes of the conventional cell.", "The remaining notes are on the crystal's structure and ground state.", "In rougher runs, whose k-points may differ, another magnetic order has nearly the lowest one's energy, and a gap in r²SCAN+U that is about 0.5 eV narrower."]}}